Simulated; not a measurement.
{"formula": "Y2Te3", "space_group": "C2/m", "property": "dielectric response", "method": {"name": "r²SCAN perturbation theory for the field, and r²SCAN+rVV10 finite displacements for the vibrations, at 0 K", "program": "dft", "known_error": "In our tests against measurements, in r²SCAN, electronic permittivities of main-group and closed-shell compounds were typically 4% too high (65 crystals), and static ones under 20 were 4% off (85, mostly measured at room temperature)."}, "notes": ["In our tests on crystals that have gaps under 1.5 eV and no Pb or Bi, the electronic permittivity was up to 40% off.", "The indices and the reflectance, at normal incidence, hold well below the gap and above the vibrations, and the polarisability is by Clausius and Mossotti's relation. A single permittivity is a mean over directions, and the single index and the reflectance follow from the mean electronic permittivity. The principal indices are listed lowest first, and the birefringence is their spread.", "Tensors have x along a and y in the plane of a and b, and a Born tensor is that of the atom at its site's listed position, with a row for each direction of the field. An element's sites are numbered in the structure's order.", "The listed frequencies are harmonic, at Γ and transverse, with each degenerate set given once. Stability away from Γ wasn't calculated.", "The values leave out spin–orbit coupling.", "The remaining notes are on the crystal's structure and ground state.", "Without spin–orbit coupling, a narrow gap in r²SCAN+rVV10 of a compound of Sb, Te, Hg or Tl can be too wide as well as too narrow.", "With spin–orbit coupling a gap in r²SCAN+rVV10 is usually too narrow, so it needn't be nearer the real one than the gap without."], "values": {"static_permittivity": 16.9, "electronic_permittivity": 8.27, "ionic_permittivity": 8.66, "refractive_index": 2.88, "principal_refractive_indices": [2.811, 2.903, 2.912], "birefringence": 0.101, "reflectance_below_the_gap": 0.234, "electronic_polarisability_Å3_per_formula_unit": 29.2, "static_permittivity_tensor": [[17.6, 0, 0.3], [0, 17.1, 0], [0.3, 0, 16.1]], "electronic_permittivity_tensor": [[8.47, 0, 0.06], [0, 8.43, 0], [0.06, 0, 7.91]], "born_charges_e": [{"site": "Y1", "mean": 3.65, "tensor": [[5.14, 0, -0.14], [0, 3.21, 0], [-0.22, 0, 2.6]]}, {"site": "Y2", "mean": 4.53, "tensor": [[3.69, 0, 0.07], [0, 3.63, 0], [0.1, 0, 6.28]]}, {"site": "Y3", "mean": 3.64, "tensor": [[3.69, 0, 0.06], [0, 4.64, 0], [0.17, 0, 2.58]]}, {"site": "Te1", "mean": -2.52, "tensor": [[-3.03, 0, 1.03], [0, -2.26, 0], [0.96, 0, -2.26]]}, {"site": "Te2", "mean": -2.61, "tensor": [[-2.54, 0.4, -0.53], [0.32, -2.9, 0.88], [-0.53, 0.87, -2.38]]}], "infrared_active_frequencies_cm-1": [60, 70, 75, 96, 97, 102, 119, 130, 133, 141, 150, 152, 170, 173, 195], "permittivity_that_each_adds": [0.23, 0.12, 0.24, 0.02, 0.58, 0.07, 0.5, 1.68, 2.08, 1.14, 0.86, 0.67, 0.26, 0.14, 0.07], "other_optical_frequencies_cm-1": [64, 75, 83, 93, 99, 108, 111, 127, 139, 142, 161, 167], "highest_polar_longitudinal_frequency_cm-1": 204}, "structure": {"cell": {"a": 7.514, "b": 13.009, "c": 7.502, "beta": 109.52}, "sites": [["Y", "2a", 0, 0, 0], ["Y", "2d", 0, 0.5, 0.5], ["Y", "4g", 0, 0.334, 0], ["Te", "4i", 0.2488, 0, 0.7458], ["Te", "8j", 0.2493, 0.3335, 0.7486]], "relaxed_in": "r²SCAN+rVV10", "starting_structure": "a calculated one from the Alexandria database"}, "ground_state": {"method": "r²SCAN+rVV10", "program": "dft", "energy_above_hull_meV_per_atom": 0, "magnetic_order": "none"}, "notes_on_the_results": {"notes": ["Of the 8.66 that the ions add to the mean permittivity, 2.08 comes from the vibration at 133 cm⁻¹ (kinetic energy 60% Y and 40% Te), 1.68 from that at 130 cm⁻¹ (77% Y and 23% Te) and 1.14 from that at 141 cm⁻¹ (72% Y and 28% Te). The lowest vibration that adds 0.1 or more is at 60 cm⁻¹ (68% Te and 32% Y), and adds 0.23. The polar vibrations' mean frequency, weighted by what each adds and taken over inverse squares, is 121 cm⁻¹.", "The lowest optical vibration's kinetic energy is 68% Te and 32% Y, and the highest one's 87% Y and 13% Te.", "The structure's symmetry forbids piezoelectricity."]}, "run_times": {"this_property": ["r²SCAN+rVV10 finite-difference Γ-point phonons with their ground state (10 atoms, 40 k-points): 76 s on 16 vCPUs (Intel Xeon).", "r²SCAN DFPT permittivity and Born charges with their ground state (10 atoms, 40 k-points, 192-point k-mesh for the density and further k-points of its own for the field's response): 89 s on 16 vCPUs (AMD EPYC).", "Together these used 44 vCPU-minutes."]}}